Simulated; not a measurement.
{"formula": "Ba2FeOsO6", "space_group": "R-3m", "property": "relaxed structure and formation energy", "method": {"name": "r²SCAN+U (U = 2.5 eV on Fe)", "program": "dft", "known_error": "On oxides and halides with a U in our tests, it missed measured formation enthalpies by 0.03 eV per atom and volumes by 1% on average. Its competing phases and elements may have used any of our builds. Put on one zero, their energies agreed within 0.13 meV per atom in nine of ten, but about one magnetic run in fifty ended in another state."}, "notes": ["A learned potential took the relaxation's first steps, and DFT finished it. No distortion of lower symmetry was looked for, except any that an order of spins or orbitals brings, so the crystal may be unstable against one.", "The values with spin–orbit coupling rest on a further run, with no atom moved and the spins started along c. All the others leave it out.", "The hull is built from a list of measured and predicted phases of these elements, in the same method. Most of those were relaxed by a learned potential and then loosely by DFT, which in a few left the potential's cell as it was.", "The energies of the metals with a U, and of O₂, F₂ and Cl₂, each have a shift that is fitted to measured formation enthalpies.", "A label such as Ba1 counts that element's sites, in the structure's order.", "The formation energy is relative to bcc Ba, Fe's fitted energy, hcp Os and O₂'s fitted energy.", "With spin–orbit coupling a gap in r²SCAN+U is usually too narrow, so it needn't be nearer the real one than the gap without.", "The magnetic orders were compared without spin–orbit coupling, which is strong on Os, and can change which is lowest.", "r²SCAN+U can choose the wrong magnetic order, or give one to a crystal that really has none."], "caution": "Some of these results are doubtful; see the notes after them.", "structure": {"cell": {"a": 5.771, "c": 28.448}, "sites": [["Ba", "6c", 0, 0, 0.1286], ["Ba", "6c", 0, 0, 0.2837], ["Fe", "6c", 0, 0, 0.4057], ["Os", "3a", 0, 0, 0], ["Os", "3b", 0, 0, 0.5], ["O", "18h", 0.1535, 0.8465, 0.4572], ["O", "18h", 0.1611, 0.8389, 0.0392]], "relaxed_in": "r²SCAN+U (U = 2.5 eV on Fe)", "before_relaxation": {"source": "a calculated one from the Alexandria database", "space_group": "R-3m", "cell": {"a": 5.847, "c": 28.84}, "sites": [["Ba", "6c", 0, 0, 0.1273], ["Ba", "6c", 0, 0, 0.2857], ["Fe", "6c", 0, 0, 0.4071], ["Os", "3a", 0, 0, 0], ["Os", "3b", 0, 0, 0.5], ["O", "18h", 0.153, 0.847, 0.4573], ["O", "18h", 0.1624, 0.8376, 0.0393]]}}, "values": {"formation_energy_eV_per_atom": -2.271, "energy_above_hull_meV_per_atom": 7, "band_gap_eV": 1.03, "gap_is_direct": false, "least_direct_gap_eV": 1.48, "density_g_per_cm3": 7.49, "volume_Å3_per_atom": 13.68, "magnetic_order": "ferrimagnetic", "kind_of_order_is_decided_in_this_method": true, "net_moment_μB_per_formula_unit": 2.0, "formation_energy_with_spin_orbit_eV_per_atom": -2.272, "band_gap_with_spin_orbit_eV": 0.89, "dimensions_of_bonding": 3, "is_polar": false, "nearest_neighbours_Å": {"Fe–O": 1.96, "Os–O": 1.96, "Ba–O": 2.77}, "neighbours": {"Ba1 and Ba2": "12 O at 2.77 to 3.06 Å", "Fe": "6 O (3 at 1.96 and 3 at 2.12 Å) [FeO₆ octahedron, angles 77 to 99°]", "Os1 and Os2": "6 O at 1.96 Å [OsO₆ octahedron, angles 85 to 95°]", "O1 and O2": "1 Os at 1.96 Å, 1 Fe at 1.96 to 2.12 Å (Os–O–Fe 82 to 174°) and 4 Ba at 2.77 to 3.06 Å"}, "shortest_distances_of_other_pairs_Å": {"Fe–Os": 2.68, "Ba–Fe": 3.39, "Ba–Os": 3.5, "Ba–Ba": 3.97}, "lowest_mixture_of_other_formulas": [{"formula": "Ba3FeOs2O9", "space_group": "Cmcm", "share_of_atoms": 0.5, "formation_energy_eV_per_atom": -2.222, "structure_is_by_analogy": true}, {"formula": "Ba3Fe2OsO9", "space_group": "P6_3mc", "share_of_atoms": 0.5, "formation_energy_eV_per_atom": -2.294, "structure_is_by_analogy": true}], "energy_above_that_mixture_meV_per_atom": -13}, "notes_on_the_results": {"notes": ["Through its 12 O, Ba1 shares faces with 7 Ba, 3 Fe and 4 Os, and corners with 9 Ba and 3 Fe. Through its 12 O, Ba2 shares faces with 7 Ba, 4 Fe and 3 Os, and corners with 9 Ba and 3 Os. Through its 6 O, Fe shares faces with 7 Ba and 1 Os, and corners with 3 Ba and 3 Os. Through its 6 O, Os1 shares faces with 8 Ba, and corners with 6 Fe. Through its 6 O, Os2 shares faces with 6 Ba and 2 Fe, and corners with 6 Ba.", "The crystal lies 7 meV per atom above another structure of this formula, one from our own calculations in space group Fm-3m. That structure has a formation energy of −2.278 eV per atom and 13.0 Å³ per atom, and is listed with 10 atoms in its primitive cell. On its own mesh of k-points, that structure's gap is 0.7 eV in r²SCAN+U (a full calculation may find another magnetic order, and a gap that differs by about 1 eV).", "Occupations of the d shells' natural orbitals, out of 1 for each spin, with U = 2.5 eV on Fe: Fe, majority 1.00 × 2, 0.99 × 3 and minority 0.24 × 2, 0.15 × 3.", "The band gap runs from the top of the valence bands at the zone-boundary point k = (0, 0.5, 1) in the minority spin to the bottom of the conduction bands at the zone-boundary point k = (0, 0.5, 1) in the other. The least direct gap within one spin lies at the zone-boundary point k = (0, 0.5, 1). Here k is in the reciprocal axes of the conventional cell.", "The crystal has moments on Os, which has no U, and in our tests on such compounds the gap in r²SCAN+U was typically a third of HSE06's."]}, "run_times": {"relaxation_and_ground_state": ["The learned potential PET-OMat, first guess at the structure, which DFT may not use (20 atoms): 14 s on 4 vCPUs (AMD EPYC).", "r²SCAN+U single point, 11 runs (20 atoms): from 22 s (64 k-points, light settings) to 55 s (64 k-points, spin-polarised, light settings) on 4 vCPUs (Intel Xeon), summing to 6.2 min.", "r²SCAN+U single point, 13 runs (spin-polarised): from 9 s (40 atoms, 49 k-points, light settings) to 58 s (40 atoms, 100 k-points) on 16 vCPUs, summing to 5.0 min.", "r²SCAN+U search for the lowest filling of the orbitals (20 atoms, 16 k-points, spin-polarised, light settings): 86 s on 4 vCPUs (Intel Xeon).", "r²SCAN+U relaxation, 4 runs (spin-polarised): from 9 s (20 atoms, 64 k-points, 6 steps) to 30 s (40 atoms, 32 k-points, 6 steps) on 16 vCPUs, summing to 80 s.", "r²SCAN+U single point with band energies, 3 runs (20 atoms, 200 k-points, spin-polarised): from 9 s (bands at 11 k-points) to 24 s (bands at 39 k-points) on 16 vCPUs, summing to 56 s.", "r²SCAN+U single point with band energies (20 atoms, 25 k-points, bands at 10 k-points, spin-polarised): 31 s on 4 vCPUs (Intel Xeon).", "r²SCAN+U+SOC single point with band energies, 2 runs (20 atoms, 25 k-points): 22 s (bands at 10 k-points) and 24 s (with a search for the band edges over many further k-points) on 16 vCPUs (Intel Xeon).", "Together these used 2.7 vCPU-hours."]}}